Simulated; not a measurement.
{"property": "adsorption energy", "adsorbate": "CH4", "adsorbate_name": "methane", "adsorbate_formula": "CH4", "surface": "bare NiO(100)", "series": ["Adsorption of the hydrides of C, N, O and F on bare NiO(100), changing the element", "Adsorption of CH4 on bare oxides, changing the oxide"], "definition": "The energy of the slab with one adsorbate, less those of the relaxed clean slab and the free adsorbate, so that a negative one means binding. It has no zero-point, thermal or spin–orbit term.", "method": "Plane-wave PAW DFT, with a dipole correction and Gaussian smearing of 0.01 eV, extrapolated to none. r²SCAN+rVV10 relaxed the slabs at a cutoff of 570 eV with the Γ point. rev-vdW-DF2, RPBE-D3 and HSE06-D3 are self-consistent single points on those structures, at 510 eV. D3 is the dftd3 library's, with zero damping for RPBE and Becke–Johnson damping for HSE06. The free adsorbate is in a box, at Γ. The DFT code's cutoffs are the middle of a smooth edge, and its single points have its search for lower electronic states. Its runs with the adsorbate are spin-polarised, with a free moment.", "slab": "The slab was cut from the bulk crystal, with 3 planes, of which the lowest is held. Its (111) planes of Ni have opposed moments, and the lattice is cubic, at that state's relaxed volume. Its back is bare and relaxed. Its cell has 48 Ni and 48 O, and one adsorbate on one side, which is 0.73 per nm².", "search": "The learned potential PET-MAD with D3, the learned potential PET-OMat with D3 and another learned potential proposed poses from 288 starts and 96 further moves. DFT took a few steps in 10 trials, and went on to relax 3. The search was for the whole molecule, and didn't look for its reactions, whose products may lie much lower. Starts were put in contact, so a barrier may lie between the gas and a structure here.", "known_errors": "Against 25 measured energies of small molecules on bare MgO, TiO₂ and ZnO, r²SCAN+rVV10 passed our check. It missed them by 0.12 eV on average (20% of their mean), always binding too strongly, and changes between like cases by 0.08 eV (23%). The other methods' errors in the energies were 9% in rev-vdW-DF2, 17% in RPBE-D3, 24% in HSE06-D3 and 19% in ωB97M-V. None of those faces was magnetic, so this case counts as unchecked. In 76 adsorptions of molecules on silicon and, less often, its oxide and nitride, mostly weak ones, the mean differences from our values corrected to CCSD(T) were 8% (0.05 eV) for r²SCAN+rVV10, 10% for rev-vdW-DF2, 12% for ωB97M-V, 15% for RPBE-D3 and 17% for HSE06-D3. In 70 random cases, two searches that were at least as thorough as this one differed by over 0.05 eV in five (by up to 1.2 eV, or about 50%), and in a sixth only one of them found a minimum with the molecule whole. So a lower structure is missed in a few per cent or more. In 25 cases, 1.3 to 2 times the area moved the energy by 0.02 eV on average (1%), and 0.19 at most. In 27 cases on nine crystalline faces, a slab half as thick again moved it by 0.01 eV on average (1%) and 0.08 at most, but on rutile TiO₂(110) the thickness moved it by up to 0.3 eV (12%).", "notes": ["No Hubbard U is applied to Ni."], "adsorption_energy_eV": {"r²SCAN+rVV10": -0.26, "rev-vdW-DF2": -0.17, "RPBE-D3": -0.22, "HSE06-D3": -0.24}, "agreement": "The 4 functionals agree on the sign. They span 0.09 eV, or 35% of r²SCAN+rVV10's value.", "in_r²SCAN+rVV10": {"geometry": {"about": "A bond here is a distance within 0.4 Å of the sum of two covalent radii, or 0.3 Å with H.", "binding": "No atom of it is within bonding distance of the surface, and it has no ordinary hydrogen bond.", "pair_that_comes_nearest_to_a_bond_ang": {"adsorbate C to surface Ni": 2.78}, "height_of_its_lowest_C_over_the_outermost_Ni_and_O_ang": 2.8, "its_most_changed_bonds_free_and_adsorbed_ang": {"C–H": [[1.087, 1.094], [1.088, 1.094], [1.087, 1.088], [1.088, 1.088]]}, "largest_move_in_the_slab_but_for_H_ang": {"Ni": 0.03}, "shortest_distance_to_its_periodic_images_ang": 10.44}, "parts_of_the_energy_eV": {"straining_the_slab": 0.01, "straining_the_adsorbate": 0.01, "joining_the_two_in_those_shapes": -0.28}, "rVV10's_term_within_the_whole_eV": -0.13, "bader_charges_e": {"net_on_the_adsorbate's_atoms": 0.0}, "dipole_of_the_free_adsorbate_debye": 0.0, "shift_of_the_vacuum_level_on_adsorption_eV": -0.11, "moments_muB": {"free_adsorbate": 0.0, "clean_slab": 0.0, "slab_with_the_adsorbate": 0.0, "of_which_on_the_adsorbate_by_hirshfeld": 0.01, "sum_of_the_slab's_atoms'_sizes_clean_and_covered": [77.9, 77.9]}, "vibrations": {"about": "Harmonic and unscaled. The slab is fixed. Modes against the surface are rough, and those under 100 cm⁻¹ aren't listed.", "free_per_cm": [3151, 3149, 3149, 3031, 1561, 1561, 1326, 1325, 1325], "adsorbed_per_cm": [3148, 3112, 3084, 2982, 1570, 1549, 1333, 1333, 1289, 211, 129, 121, 118], "change_of_zero_point_energy_on_adsorption_eV": 0.03}, "structure": {"about": "In Å, from the slab's nearest atom, with z along the outward normal.", "cell_ang": [[11.737, 0.0, 0.0], [0.0, 11.737, 0.0], [0.0, 0.0, 21.0]], "adsorbate": ["C -0.06 -0.06 2.78", "H -0.65 0.63 2.16", "H 0.53 0.53 3.48", "H 0.63 -0.65 2.17", "H -0.73 -0.73 3.30"], "nearest_atoms_of_the_slab": ["Ni 0.00 0.00 0.00", "O -1.47 1.48 -0.02", "O 1.48 -1.47 -0.02", "O -1.47 -1.47 -0.02", "O 1.47 1.47 -0.02", "Ni -2.94 0.00 -0.03", "Ni 0.00 -2.94 -0.03", "Ni 2.94 0.00 -0.03", "Ni 0.00 2.94 -0.03", "Ni 2.94 -2.94 -0.03"]}}, "orbital_levels_from_the_vacuum_eV": {"about": "A thin slab's edges differ from a thick crystal's, and may be those of either face. An empty level within 1.2 eV of the vacuum is left out.", "r²SCAN+rVV10": {"clean_slab_over_the_whole_zone": {"highest_filled": -4.78, "lowest_empty": -2.9}, "free_adsorbate": {"highest_filled": -9.78}, "with_the_adsorbate_on_the_mesh": {"highest_filled": -4.67, "lowest_empty": -2.79, "shares_of_those_on_the_adsorbate": [0.0, 0.0]}}, "HSE06": {"clean_slab_over_the_whole_zone": {"highest_filled": -5.59, "lowest_empty": -2.0}, "free_adsorbate": {"highest_filled": -10.58}, "with_the_adsorbate_on_the_mesh": {"highest_filled": -5.5, "lowest_empty": -1.91, "shares_of_those_on_the_adsorbate": [0.0, 0.04]}}}, "runs_below": "They are those on the slab with its adsorbate, and any that ran out of memory. The references' had like inputs, and are left out with their warnings. The first steps were stopped after six on purpose, which the DFT code can call a failure.", "run_times": ["relaxations with a learned potential, and not DFT (101 atoms): 18 s on one shared H100.", "search for poses with the learned potential PET-MAD-S 1.6.0 and D3 (101 atoms): 961 s on 16 vCPUs (Intel Xeon).", "search for poses with the learned potential PET-OMat-S 1.0.0 and D3 (101 atoms): 563 s on 16 vCPUs (AMD EPYC).", "r²SCAN+rVV10 first steps from several poses in the DFT code, 3 runs (101 atoms): 317 to 1,680 s each on 8 vCPUs (AMD EPYC, Intel Xeon).", "r²SCAN+rVV10 relaxation, 3 runs (101 atoms): 167 to 685 s each on 8 vCPUs (Intel Xeon).", "r²SCAN+rVV10 forces at displaced structures, for vibrations, in the DFT code (101 atoms): 3,805 s on 8 vCPUs (Intel Xeon).", "r²SCAN+rVV10 single point (101 atoms): 281 s on 8 vCPUs (AMD EPYC).", "rev-vdW-DF2 and RPBE single points (101 atoms): 681 s on 8 vCPUs (Intel Xeon).", "HSE06 single point (101 atoms): 2,767 s on 8 vCPUs (Intel Xeon)."]}